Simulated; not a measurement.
{"formula": "YAg3Se3", "space_group": "R-3", "property": "spin–orbit splittings at the band edges", "method": {"name": "r²SCAN with spin–orbit coupling", "program": "dft", "known_error": "In our tests on 11 semiconductors with no atom heavier than tellurium, r²SCAN's split-off energies were typically 5% under the measured ones (in Carrier and Wei, arXiv:cond-mat/0403409), while its gaps are usually too narrow, and its spin splittings have had only one test against measurement (Sakano et al., arXiv:1205.3005)."}, "notes": ["The bands, and so the gap, were made self-consistent with spin–orbit coupling, with no atom moved.", "The crystal has an inversion, which with time reversal keeps every level twofold, so no band's spins are split.", "The remaining notes are on the crystal's structure and ground state.", "r²SCAN puts Cu's and Ag's filled d levels too high, so such a compound's gap is typically 0.6 to 1.1 eV too narrow, and can close."], "values": {"r²SCAN_gap_without_the_coupling_eV": 1.14, "r²SCAN_gap_with_the_coupling_eV": 1.03, "valence_top_at": "Γ", "conduction_bottom_at": "Γ", "valence_split_off_energy_eV": 0.25, "valence_spin_splitting_meV": 0, "valence_spin_splitting_coefficient_α_eV_Å": 0, "conduction_spin_splitting_meV": 0, "conduction_spin_splitting_coefficient_α_eV_Å": 0}, "structure": {"cell": {"a": 7.428, "c": 20.913}, "sites": [["Ag", "18f", 0.0033, 0.3425, 0.3713], ["Y", "6c", 0, 0, 0.1664], ["Se", "18f", 0.001, 0.6628, 0.4274]], "relaxed_in": "r²SCAN", "starting_structure": "a calculated one from the Alexandria database"}, "ground_state": {"method": "r²SCAN", "program": "dft", "energy_above_hull_meV_per_atom": 24, "magnetic_order": "none"}, "notes_on_the_results": {"notes": ["Without the coupling, the valence edge at Γ has three levels within 229 meV. With it, the second pair of levels there lies 143 meV lower than the first, and the third 394 meV lower. That fits one threefold level which the crystal field has split, with a split-off energy of 254 meV, though the levels' orbitals weren't examined.", "Without the coupling, the conduction edge isn't a threefold level that lies clear of the other bands, so it gets no split-off energy."]}, "run_times": {"this_property": ["r²SCAN+SOC single point with band energies (14 atoms, 3×3×3 k-mesh, with a search for the band edges over many further k-points): 14 s on 16 vCPUs (AMD EPYC)."]}}